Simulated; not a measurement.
{"formula": "BaAg2TiF8", "space_group": "P2/m", "property": "relaxed structure and formation energy", "method": {"name": "r²SCAN", "program": "dft", "known_error": "On oxides and halides in our tests, it missed measured formation enthalpies by 0.07 eV per atom and volumes by 1% on average. Its competing phases and elements may have used any of our builds. Put on one zero, their energies agreed within 0.13 meV per atom in nine of ten, but about one magnetic run in fifty ended in another state."}, "notes": ["A learned potential took the relaxation's first steps, and DFT finished it. No distortion of lower symmetry was looked for, except any that an order of spins or orbitals brings, so the crystal may be unstable against one.", "The hull is built from a list of measured and predicted phases of these elements, in the same method. Most of those were relaxed by a learned potential and then loosely by DFT, which in a few left the potential's cell as it was.", "In our tests the cohesive energies of 22 transition metals missed by 0.4 eV per atom on average, and a compound carries its elements' errors in proportion.", "A label such as F1 counts that element's sites, in the structure's order.", "Our list of phases has no other structure of this formula, so none was compared.", "r²SCAN puts Cu's and Ag's filled d levels too high, so such a compound's gap is typically 1 to 2 eV too narrow, and can close."], "values": {"formation_energy_eV_per_atom": -2.956, "energy_above_hull_meV_per_atom": 79, "cohesive_energy_eV_per_atom": 4.58, "band_gap_eV": 2.18, "gap_is_direct": false, "least_direct_gap_eV": 2.27, "density_g_per_cm3": 4.87, "volume_Å3_per_atom": 15.71, "magnetic_order": "none", "dimensions_of_bonding": 3, "is_polar": false, "nearest_neighbours_Å": {"Ti–F": 1.87, "Ag–F": 2.37, "Ba–F": 2.61}, "neighbours": {"Ag": "6 F (2 at 2.37, 2 at 2.49 and 2 at 2.53 Å)", "Ba": "8 F (2 at 2.61, 2 at 2.70 and 4 at 2.74 Å)", "Ti": "6 F (2 at 1.87 and 4 at 1.89 Å) [TiF₆ octahedron, angles 86 to 94°]", "F1": "2 Ag at 2.37 Å (109° apart) and 2 Ba at 2.61 and 2.70 Å", "F2": "1 Ti at 1.87 Å and 2 Ag at 2.49 Å", "F3": "1 Ti at 1.89 Å, 1 Ag at 2.53 Å and 1 Ba at 2.74 Å"}, "shortest_distances_of_other_pairs_Å": {"Ag–Ag": 3.74, "Ba–Ti": 3.8, "Ag–Ti": 3.86, "Ag–Ba": 3.89}, "lowest_mixture_of_other_formulas": [{"formula": "BaTiF6", "space_group": "R-3m", "share_of_atoms": 0.667, "formation_energy_eV_per_atom": -3.973, "structure_is_from": "the Materials Project"}, {"formula": "AgF", "space_group": "P6_3/mmc", "share_of_atoms": 0.333, "formation_energy_eV_per_atom": -1.159, "structure_is_from": "our own calculations"}], "energy_above_that_mixture_meV_per_atom": 79}, "structure": {"cell": {"a": 4.525, "b": 7.607, "c": 5.509, "beta": 96.06}, "sites": [["Ag", "2i", 0, 0.2541, 0], ["Ba", "1g", 0.5, 0, 0.5], ["Ti", "1h", 0.5, 0.5, 0.5], ["F", "2m", 0.0209, 0, 0.7538], ["F", "2n", 0.1547, 0.5, 0.2824], ["F", "4o", 0.3648, 0.3182, 0.6931]], "relaxed_in": "r²SCAN", "before_relaxation": {"source": "a calculated one from the Alexandria database", "space_group": "P2/m", "cell": {"a": 4.632, "b": 7.682, "c": 5.685, "beta": 94.4}, "sites": [["Ag", "2i", 0, 0.2534, 0], ["Ba", "1g", 0.5, 0, 0.5], ["Ti", "1h", 0.5, 0.5, 0.5], ["F", "2m", 0.0007, 0, 0.7516], ["F", "2n", 0.1741, 0.5, 0.279], ["F", "4o", 0.3513, 0.3177, 0.6836]]}}, "notes_on_the_results": {"notes": ["Through its 6 F, Ag shares edges with 2 Ag and 2 Ba, and corners with 2 Ba and 4 Ti. Through its 8 F, Ba shares edges with 4 Ag, 2 Ba and 2 Ti, and corners with 4 Ag. Through its 6 F, Ti shares edges with 2 Ba, and corners with 8 Ag.", "The formation energy is relative to fcc Ag, bcc Ba, ω-Ti (lower in r²SCAN than its usual form) and F₂ molecules.", "The AgF in the mixture lies 20 meV per atom below a measured form, which is in space group Fm-3m (COD 9008598).", "No moments survive from a start with parallel spins.", "The band gap is indirect, from a point near k = (0.22, 0, 0.11) to the zone-boundary point k = (0.5, 0, −0.5). The least direct gap lies at Γ. Here k is in the reciprocal axes of the conventional cell."]}, "run_times": {"relaxation_and_ground_state": ["The learned potential PET-MAD, first guess at the structure, which DFT may not use (12 atoms): 13 s on 4 vCPUs (Intel Xeon).", "r²SCAN single point, 2 runs (12 atoms): 17 s (48 k-points, spin-polarised) and 18 s (216 k-points) on 4 vCPUs (AMD EPYC).", "r²SCAN relaxation (12 atoms, 48 k-points, 6 steps): 19 s on 4 vCPUs (AMD EPYC).", "r²SCAN single point with band energies (12 atoms, 48 k-points, bands at 130 k-points): 14 s on 16 vCPUs (AMD EPYC).", "r²SCAN single point with band energies, 2 runs (12 atoms, 48 k-points): 11 s (bands at 11 k-points) and 16 s (bands at 44 k-points) on 4 vCPUs (AMD EPYC).", "Together these used 10 vCPU-minutes."]}}